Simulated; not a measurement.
{"formula": "FeTiTe3", "space_group": "P2_1/m", "property": "band gap and magnetic moments under pressure", "method": {"name": "r²SCAN+rVV10, from cells of slightly less and more volume with the shape and atoms relaxed, at 0 K", "program": "dft", "known_error": "In our tests of r²SCAN on nine mostly stiff crystals without moments, the gap's dE/d ln V was on average 1.0 eV from the measured one and its dE/dP 7 meV per GPa, though a soft crystal's error per GPa can be many times that, and those tests say nothing of a magnet's slopes."}, "notes": ["Its molecules, chains or layers are only weakly bound to one another, so the modulus, and any slope per GPa, is rough.", "The slopes leave out spin–orbit coupling, which can change them.", "The remaining notes are on the crystal's structure and ground state.", "r²SCAN's large moments can open a gap in a chalcogenide or pnictide of Fe, Co or Ni that is really a metal, as FeSe is, though a real gap may also be over twice as wide.", "r²SCAN+rVV10 can choose the wrong magnetic order, or give one to a crystal that really has none."], "caution": "The crystal's structure or ground state is in some doubt; see the notes after the results.", "structure": {"cell": {"a": 7.353, "b": 3.84, "c": 10.499, "beta": 113.94}, "sites": [["Fe", "2e", 0.0283, 0.25, 0.4177], ["Ti", "2e", 0.9706, 0.25, 0.8405], ["Te", "2e", 0.2238, 0.25, 0.6859], ["Te", "2e", 0.2971, 0.25, 0.3245], ["Te", "2e", 0.7552, 0.25, 0.9997]], "relaxed_in": "r²SCAN+rVV10", "starting_structure": "a calculated one from the Alexandria database"}, "values": {"gap_slope_with_pressure_meV_per_GPa": -76.4, "gap_slope_with_log_volume_eV": 1.81, "least_direct_gap_slope_with_log_volume_eV": 1.57, "log_moment_slope_with_log_volume": 0.39, "hydrostatic_bulk_modulus_GPa": 23.7}, "ground_state": {"method": "r²SCAN+rVV10", "program": "dft", "energy_above_hull_meV_per_atom": 31, "band_gap_eV": 0.09, "band_gap_with_spin_orbit_eV": 0.07, "magnetic_order": "antiferromagnetic"}, "notes_on_the_results": {"notes": ["With 1% less and more volume (steps of 0.01 in ln V), and the shape and atoms relaxed, in the same magnetic order, the pressure changes by +0.25 and −0.22 GPa, which is a bulk modulus of 23.7 GPa. Each 1% of volume changes a by 0.46%, b by 0.25% and c by 0.23%, and the angles too.", "The r²SCAN+rVV10 gap changes by −18 meV when squeezed and by +19 meV when stretched, so dE/d ln V is 1.81 eV and dE/dP is −76.4 meV per GPa.", "The least direct gap changes by −15 meV when squeezed and by +16 meV when stretched, so its dE/d ln V is 1.57 eV and its dE/dP is −66.5 meV per GPa.", "The integral of the spin density's size, which is 0.81 μB per atom, changes by −0.39% when squeezed and by +0.39% when stretched, so d ln m/d ln V is 0.39.", "The remaining notes are on the crystal's structure and ground state.", "In its magnetic order, a distortion strains the crystal by up to 2.1% and shifts atoms by up to 0.09 Å, which is averaged out in the structure that is given.", "The ground state's band edges weren't searched for again with spin–orbit coupling, so its gap with that may be too wide."]}, "run_times": {"this_property": ["r²SCAN+rVV10 relaxation in a fixed cell, 11 runs (20 atoms, 196 k-points, spin-polarised): from 70 s (1 step) to 6.4 min (5 steps) on 16 vCPUs, summing to 44 min.", "r²SCAN+rVV10 single point with band energies, 3 runs (20 atoms, 196 k-points, spin-polarised): from 2.5 min (bands at 293 k-points) to 3.8 min (bands at 155 k-points) on 16 vCPUs (Intel Xeon), summing to 9.4 min.", "Together these used 14 vCPU-hours."]}}